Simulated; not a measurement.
{"formula": "Tl3PO4", "space_group": "P6_3", "property": "infrared spectrum", "method": {"name": "r²SCAN, from the harmonic vibrations at Γ and the Born charges", "program": "dft", "known_error": "In our tests of r²SCAN on 200 measured infrared and Raman lines of 41 crystals, half of the frequencies were within 1.6% and nine in ten within 7%, soft ones worst, but no intensity was compared with a measurement."}, "notes": ["By symmetry, the optical modes are 8E2, seen in Raman spectra alone; 7A + 7E1, seen in both Raman and infrared spectra; and 8B, seen in neither.", "Only a few kinds of bond are examined in naming a mode's motion, so it may also stretch others.", "The lines are at their harmonic, transverse frequencies. Stability away from Γ wasn't calculated. Intensities are areas, averaged over directions and for a mole of the formula as it's written. A relative one has the largest as 100, and is null where symmetry forbids the line. Brackets give the direction of the field that is absorbed. Only the main shares of the kinetic energy are given.", "The values leave out spin–orbit coupling.", "The remaining notes are on the crystal's structure and ground state.", "The gap in r²SCAN is typically 20 to 30% too narrow, by our tests.", "With spin–orbit coupling a gap in r²SCAN is usually too narrow, so it needn't be nearer the real one than the gap without."], "structure": {"cell": {"a": 8.527, "c": 5.088}, "sites": [["Tl", "6c", 0.0904, 0.3594, 0], ["P", "2b", "1/3", "2/3", 0.4871], ["O", "2b", "1/3", "2/3", 0.1794], ["O", "6c", 0.1383, 0.5374, 0.5829]], "relaxed_in": "r²SCAN", "starting_structure": "a calculated one from the Materials Project"}, "values": {"infrared_active_lines": 14, "strongest_line_cm-1": 983, "its_intensity_km_per_mol": 2204, "total_intensity_km_per_mol": 5382, "highest_polar_longitudinal_frequency_cm-1": 1027, "lines": [{"frequency_cm-1": 33, "symmetry": "A (∥ c)", "relative_intensity": 0, "raman_active": true, "kinetic_energy": "Tl 83%"}, {"frequency_cm-1": 34, "symmetry": "B", "relative_intensity": null, "raman_active": false, "kinetic_energy": "Tl 91%"}, {"frequency_cm-1": 42, "symmetry": "E2", "relative_intensity": null, "raman_active": true, "kinetic_energy": "Tl 93%"}, {"frequency_cm-1": 46, "symmetry": "E2", "relative_intensity": null, "raman_active": true, "kinetic_energy": "Tl 95%"}, {"frequency_cm-1": 50, "symmetry": "E1 (⊥ c)", "relative_intensity": 0, "raman_active": true, "kinetic_energy": "Tl 98%"}, {"frequency_cm-1": 53, "symmetry": "B", "relative_intensity": null, "raman_active": false, "kinetic_energy": "Tl 92%"}, {"frequency_cm-1": 56, "symmetry": "E1 (⊥ c)", "relative_intensity": 0, "raman_active": true, "kinetic_energy": "Tl 97%"}, {"frequency_cm-1": 67, "symmetry": "E2", "relative_intensity": null, "raman_active": true, "kinetic_energy": "Tl 95%"}, {"frequency_cm-1": 84, "symmetry": "B", "relative_intensity": null, "raman_active": false, "kinetic_energy": "Tl 100%"}, {"frequency_cm-1": 86, "symmetry": "A (∥ c)", "relative_intensity": 3, "raman_active": true, "kinetic_energy": "Tl 73%, O 22%"}, {"frequency_cm-1": 101, "symmetry": "A (∥ c)", "relative_intensity": 4, "raman_active": true, "kinetic_energy": "Tl 53%, O 38%"}, {"frequency_cm-1": 119, "symmetry": "B", "relative_intensity": null, "raman_active": false, "kinetic_energy": "O 73%, P 17%", "motion": "shifts PO₄ groups"}, {"frequency_cm-1": 125, "symmetry": "E2", "relative_intensity": null, "raman_active": true, "kinetic_energy": "O 70%, P 19%", "motion": "shifts PO₄ groups"}, {"frequency_cm-1": 128, "symmetry": "E1 (⊥ c)", "relative_intensity": 16, "raman_active": true, "kinetic_energy": "O 74%, P 17%"}, {"frequency_cm-1": 175, "symmetry": "E2", "relative_intensity": null, "raman_active": true, "kinetic_energy": "O 85%", "motion": "turns PO₄ groups"}, {"frequency_cm-1": 187, "symmetry": "A (∥ c)", "relative_intensity": 9, "raman_active": true, "kinetic_energy": "O 87%", "motion": "turns PO₄ groups"}, {"frequency_cm-1": 198, "symmetry": "B", "relative_intensity": null, "raman_active": false, "kinetic_energy": "O 84%", "motion": "turns PO₄ groups"}, {"frequency_cm-1": 204, "symmetry": "E1 (⊥ c)", "relative_intensity": 15, "raman_active": true, "kinetic_energy": "O 80%", "motion": "turns PO₄ groups"}, {"frequency_cm-1": 405, "symmetry": "E2", "relative_intensity": null, "raman_active": true, "kinetic_energy": "O 99%", "motion": "bends PO₄ groups"}, {"frequency_cm-1": 410, "symmetry": "E1 (⊥ c)", "relative_intensity": 1, "raman_active": true, "kinetic_energy": "O 99%", "motion": "bends PO₄ groups"}, {"frequency_cm-1": 532, "symmetry": "B", "relative_intensity": null, "raman_active": false, "kinetic_energy": "O 73%, P 27%", "motion": "bends PO₄ groups"}, {"frequency_cm-1": 533, "symmetry": "A (∥ c)", "relative_intensity": 12, "raman_active": true, "kinetic_energy": "O 72%, P 28%", "motion": "bends PO₄ groups"}, {"frequency_cm-1": 545, "symmetry": "E2", "relative_intensity": null, "raman_active": true, "kinetic_energy": "O 78%, P 22%", "motion": "bends PO₄ groups"}, {"frequency_cm-1": 551, "symmetry": "E1 (⊥ c)", "relative_intensity": 24, "raman_active": true, "kinetic_energy": "O 78%, P 22%", "motion": "bends PO₄ groups"}, {"frequency_cm-1": 897, "symmetry": "A (∥ c)", "relative_intensity": 15, "raman_active": true, "kinetic_energy": "O 86%", "motion": "stretches P–O"}, {"frequency_cm-1": 898, "symmetry": "B", "relative_intensity": null, "raman_active": false, "kinetic_energy": "O 89%", "motion": "stretches P–O"}, {"frequency_cm-1": 938, "symmetry": "A (∥ c)", "relative_intensity": 43, "raman_active": true, "kinetic_energy": "O 71%, P 29%", "motion": "stretches P–O"}, {"frequency_cm-1": 942, "symmetry": "B", "relative_intensity": null, "raman_active": false, "kinetic_energy": "O 68%, P 32%", "motion": "stretches P–O antisymmetrically"}, {"frequency_cm-1": 983, "symmetry": "E1 (⊥ c)", "relative_intensity": 100, "raman_active": true, "kinetic_energy": "O 56%, P 44%", "motion": "stretches P–O antisymmetrically"}, {"frequency_cm-1": 1010, "symmetry": "E2", "relative_intensity": null, "raman_active": true, "kinetic_energy": "O 55%, P 45%", "motion": "stretches P–O antisymmetrically"}]}, "ground_state": {"method": "r²SCAN", "program": "dft", "energy_above_hull_meV_per_atom": 0, "magnetic_order": "none"}, "notes_on_the_results": {"notes": ["The Born charges, as means over directions and each element's atoms, are 1.76 for Tl, 3.68 for P and −2.24 for O. A line's dipole needn't follow from the mean Born charges, since their principal values run from −3.02 to −1.32 for O."]}, "run_times": {"this_property": ["r²SCAN DFPT Γ-point phonons, permittivity and Born charges with their ground state (16 atoms, 45 k-points, further k-points of its own for the field's response): 36 s on 16 vCPUs (AMD EPYC)."]}}